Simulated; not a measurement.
{"formula": "CaIr2O6", "space_group": "P-31m", "property": "dielectric response", "method": {"name": "PBEsol+U (U = 2.5 eV on Ir) perturbation theory, at 0 K, in its magnetic order and averaged over that order's domains", "program": "dft", "known_error": "In our tests of PBEsol on magnetic insulators, nearly all with a U, the electronic permittivity was typically 17% above the measured one (17 crystals, whose mean errors ran from 5 to 40%), and the static one typically 15% off, mostly too high, and at worst by about 43% (19, many measured at room temperature), but no tested crystal had a moment on a 4d or 5d metal."}, "notes": ["The indices and the reflectance, at normal incidence, hold well below the gap and above the vibrations, and the polarisability is by Clausius and Mossotti's relation. A single permittivity is a mean over directions, and the single index and the reflectance follow from the mean electronic permittivity. The principal indices are listed lowest first, and the birefringence is their spread.", "Tensors have x along a and y in the plane of a and b, and a Born tensor is that of the atom at its site's listed position, with a row for each direction of the field.", "The listed frequencies are harmonic, at Γ and transverse, with each degenerate set given once. Stability away from Γ wasn't calculated.", "The remaining notes are on the crystal's structure and ground state.", "The ground state's two gaps alone don't show whether spin–orbit coupling has inverted the bands.", "With spin–orbit coupling a gap in r²SCAN is usually too narrow, unless the bands are inverted, so it needn't be nearer the real one than the gap without.", "The magnetic orders were compared without spin–orbit coupling, which is strong on Ir, and can change which is lowest.", "r²SCAN can choose the wrong magnetic order, or give one to a crystal that really has none."], "caution": "Some of these results are doubtful; see the notes after them.", "structure": {"cell": {"a": 5.214, "c": 4.92}, "sites": [["Ca", "1a", 0, 0, 0], ["Ir", "2d", "1/3", "2/3", 0.5], ["O", "6k", 0.3651, 0, 0.2882]], "relaxed_in": "r²SCAN", "starting_structure": "a calculated one, made by putting other elements into a structure from the Materials Project or the Crystallography Open Database and relaxing it with the learned potential PET-OMat"}, "values": {"static_permittivity": 21.6, "electronic_permittivity": 16.3, "ionic_permittivity": 5.34, "refractive_index": 4.04, "principal_refractive_indices": [2.62, 4.582, 4.582], "birefringence": 1.962, "reflectance_below_the_gap": 0.363, "electronic_polarisability_Å3_per_formula_unit": 22.9, "static_permittivity_tensor": [[25.9, 0, 0], [0, 25.9, 0], [0, 0, 13.1]], "electronic_permittivity_tensor": [[21.0, 0, 0], [0, 21.0, 0], [0, 0, 6.86]], "born_charges_e": [{"site": "Ca", "mean": 2.73, "tensor": [[2.21, 0, 0], [0, 2.21, 0], [0, 0, 3.77]]}, {"site": "Ir", "mean": 4.01, "tensor": [[4.7, 0, 0], [0, 4.7, 0], [0, 0, 2.65]]}, {"site": "O", "mean": -1.79, "tensor": [[-0.79, 0, 0.26], [0, -3.08, 0], [-0.67, 0, -1.51]]}], "infrared_active_frequencies_cm-1": [174, 187, 259, 311, 537, 544, 581], "permittivity_that_each_adds": [1.32, 0.97, 0.23, 0.53, 0.83, 0.51, 0.95], "other_optical_frequencies_cm-1": [161, 241, 283, 351, 524, 528, 583, 586, 661], "highest_polar_longitudinal_frequency_cm-1": 607}, "ground_state": {"method": "r²SCAN", "program": "dft", "energy_above_hull_meV_per_atom": 14, "magnetic_order": "antiferromagnetic", "kind_of_order_is_decided_in_this_method": false}, "notes_on_the_results": {"notes": ["Perturbation theory here doesn't take r²SCAN with spin, so the crystal was relaxed again in PBEsol+U, with a U of 2.5 eV on Ir. These results are for that crystal, and the structure that is given is the one from which it began. The new cell is 0.8% smaller, and its gap on the k-mesh is 0.52 eV.", "Of the 5.34 that the ions add to the mean permittivity, 1.32 comes from the vibration at 174 cm⁻¹ (kinetic energy 59% Ca and 40% O), 0.97 from that at 187 cm⁻¹ (92% Ca) and 0.95 from that at 581 cm⁻¹ (97% O). The polar vibrations' mean frequency, weighted by what each adds and taken over inverse squares, is 247 cm⁻¹.", "The lowest optical vibration's kinetic energy is 94% Ir, and the highest one's 100% O.", "Spin–orbit coupling more than halves the gap in r²SCAN, so these values, which leave it out, may be far off.", "With so narrow a gap the electronic permittivity can be far off.", "Whether it has a gap depends on its magnetic state, since it is a metal in at least one other that was tried.", "The structure's symmetry forbids piezoelectricity.", "A separate calculation in HSE06, on the structure that is given, gave a mean electronic permittivity of 9.81. HSE06 was usually the nearer to measurement in our tests on magnets, so this record's electronic permittivity and indices may be too high by more than its known error says. But with so narrow a gap HSE06's can be far off too.", "The remaining notes are on the crystal's structure and ground state.", "Another structure of this formula, one built by analogy with a form of CaTa₂O₆, in space group Pnma, lies 11 meV per atom below the crystal.", "The magnetic order is undecided, since the states that were compared may fill their orbitals differently.", "In its magnetic order, a distortion strains the crystal by up to 1.4% and shifts atoms by up to 0.02 Å, which is averaged out in the structure that is given.", "Without a U, the gap in r²SCAN of a compound with moments on an open d shell can be several times too narrow.", "By the formula's charges, its Ir has four 5d electrons, and in an octahedron spin–orbit coupling usually leaves such an ion with no moment (J = 0). So the real crystal may well have no moments on Ir, and no order of them. In our tests K₂OsBr₆ and Ba₂YIrO₆ kept their moments even with the coupling, though both are really non-magnetic (Warzanowski et al., doi:10.1103/PhysRevB.108.125120, 2023; and Hammerath et al., arXiv:1707.06027, 2017)."]}, "run_times": {"this_property": ["PBEsol+U single point, 4 runs (18 atoms, spin-polarised): from 6 s to 18 s (both of those: 45 k-points) on 4 vCPUs, summing to 42 s.", "PBEsol+U single point, 2 runs (18 atoms, spin-polarised): 7 s (160 k-points) and 15 s (192 k-points) on 16 vCPUs.", "PBEsol+U search for the lowest filling of the orbitals, 2 runs (18 atoms, 12 k-points, spin-polarised, light settings): 3 to 6 s each on 4 vCPUs.", "PBEsol+U relaxation (18 atoms, 90 k-points, spin-polarised, 7 steps): 77 s on 16 vCPUs (AMD EPYC).", "PBEsol+U single point with band energies, 2 runs (18 atoms, 160 k-points, spin-polarised): 28 s (bands at 73 k-points) and 44 s (bands at 161 k-points) on 16 vCPUs (AMD EPYC).", "PBEsol+U DFPT Γ-point phonons, permittivity and Born charges with their ground state (18 atoms, 160 k-points, 640-point k-mesh for the field's response in a reduced basis, spin-polarised): 11 min on 32 vCPUs (AMD EPYC).", "Together these used 6.6 vCPU-hours."]}}